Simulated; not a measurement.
{"formula": "Sb2F7", "space_group": "P2_1/m", "property": "spin–orbit splittings at the band edges", "method": {"name": "r²SCAN with spin–orbit coupling", "program": "dft", "known_error": "In our tests on 11 semiconductors with no atom heavier than tellurium, r²SCAN's split-off energies were typically 5% under the measured ones (in Carrier and Wei, arXiv:cond-mat/0403409), while its gaps are usually too narrow, and its spin splittings have had only one test against measurement (Sakano et al., arXiv:1205.3005)."}, "notes": ["The bands, and so the gap, were made self-consistent with spin–orbit coupling, with no atom moved.", "The crystal has an inversion, which with time reversal keeps every level twofold, so no band's spins are split.", "Coordinates of k are in the reciprocal axes of the conventional cell.", "The remaining notes are on the crystal's structure and ground state.", "The gap of a halide in r²SCAN+rVV10 is typically 25 to 35% too narrow, by our tests."], "structure": {"cell": {"a": 4.664, "b": 10.726, "c": 10.687, "beta": 95.44}, "sites": [["Sb", "2e", 0.0788, 0.25, 0.4776], ["Sb", "2e", 0.6478, 0.25, 0.0795], ["Sb", "4f", 0.3055, 0.5608, 0.2274], ["F", "2e", 0.3424, 0.25, 0.624], ["F", "2e", 0.3667, 0.25, 0.935], ["F", "2e", 0.8087, 0.25, 0.3344], ["F", "2e", 0.8511, 0.25, 0.7868], ["F", "4f", 0.0905, 0.0091, 0.7829], ["F", "4f", 0.1367, 0.6246, 0.4476], ["F", "4f", 0.2434, 0.5803, 0.0414], ["F", "4f", 0.2955, 0.1241, 0.4062], ["F", "4f", 0.367, 0.129, 0.1512]], "relaxed_in": "r²SCAN+rVV10", "starting_structure": "a calculated one from the Materials Project"}, "values": {"r²SCAN_gap_without_the_coupling_eV": 4.49, "r²SCAN_gap_with_the_coupling_eV": 4.5, "valence_top_at": "zone-boundary point k = (0.5, 0, 0)", "conduction_bottom_at": "Γ", "valence_spin_splitting_meV": 0, "valence_spin_splitting_coefficient_α_eV_Å": 0, "conduction_spin_splitting_meV": 0, "conduction_spin_splitting_coefficient_α_eV_Å": 0}, "ground_state": {"method": "r²SCAN+rVV10", "program": "dft", "energy_above_hull_meV_per_atom": 0, "magnetic_order": "none"}, "notes_on_the_results": {"notes": ["Without the coupling, neither edge is a threefold level that lies clear of the other bands, so no split-off energy is given."]}, "run_times": {"this_property": ["r²SCAN single point, 2 runs (36 atoms): 13 s (20 k-points) and 61 s (72 k-points) on 4 vCPUs.", "r²SCAN single point with band energies (36 atoms, 20 k-points, bands at 75 k-points): 3 s on one H100 GPU.", "r²SCAN single point with band energies (36 atoms, 20 k-points, bands at 10 k-points): 31 s on 4 vCPUs (Intel Xeon 6975P-C).", "r²SCAN+SOC single point with band energies (36 atoms, 20 k-points, with a search for the band edges over many further k-points): 36 s on 16 vCPUs (AMD EPYC).", "Together these used 17 vCPU-minutes and 3 s of an H100."]}}